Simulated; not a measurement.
{"material": "amorphous B₆₆C₃₄ at 2.868 g/cm³", "family": "covalent amorphous films", "design": {"base": "B", "second": "C", "second_percent": 34, "third": null, "third_percent": 0, "fourth": null, "fourth_percent": 0, "packing": 104}, "nominal_atomic_percent": {"B": 66.0, "C": 34.0}, "method": "One cell of this glass, which learned potentials quenched from the melt and DFT then relaxed. One cell's values scatter about the glass's. Springs hindered gas molecules from forming while it was hot, and where there is Si they also hinder any O from bonding to C or H. The density is an input. So fast a quench leaves far more dangling bonds than a real film has, and the composition may really crystallise or unmix. VASP then calculated the cells in r²SCAN+rVV10 at one k-point, without spin. A cell counts as relaxed if no force is over 0.15 eV/Å. A learned potential proposes how the ions follow a strain or a field, and directions in which it slides are pinned. That can leave one cell's modulus a fifth too high. The moduli are Voigt's averages, an upper bound. Neighbours are counted within 0.4 Å of the sum of their covalent radii but not across four-membered rings, and their means are over the atoms other than hydrogen. The mean bond length averages each kind of bond's median, and leaves out bonds to hydrogen. The formation energy is from the elements' crystals and molecules, whose runs had their own cutoff and k-meshes, with no correction. The electrons' responses are plain r²SCAN's. The spectrum is of independent electrons on a finer mesh, with the empty bands raised by HSE06's shift. The index is at 633 nm, from ε∞ in a finite field, with that spectrum's dispersion. A defect's absorption can pull a cell's index below √ε∞.", "check_against_measurements": {"summary": "Against measurements on deposited films, at their measured densities, this method's mean error, and its root-mean-square error in a change, were: Young's modulus 15% high and 31% (9 cases, and 4 with no value); index 31% high and 76% (10 cases, and 7 with no value); dielectric constant κ 4% low and 23% (13 cases, and 1 with no value). Over amorphous materials of all sorts, they were 1% high and 2% for 50 bond lengths, and 1% high and 13% for 53 coordination numbers. The index did no better than predicting no change. No formation energy or thermal conductivity was compared.", "properties": {"Young's modulus": {"bar": "missed, with an error in a change of 31%, against a bar of 22% and 143% for predicting no change", "least_change_taken_as_resolved": "37%"}, "dielectric constant κ": {"bar": "missed, with an error in a change of 23%, against a bar of 15% and 40% for predicting no change", "least_change_taken_as_resolved": "27%"}, "mean bond length": {"bar": "missed, with an error in a change of 2.7% among films, against a bar of 2% and 22% for predicting no change", "least_change_taken_as_resolved": "4%"}, "mean coordination number": {"bar": "missed, with an error in a change of 13% (15% among films), against a bar of 10% and 69% for predicting no change", "least_change_taken_as_resolved": "17%"}}, "failed": {"refractive index": "an error in a change of 76%, against a bar of 3.5% and 18% for predicting no change"}}, "atoms_in_the_cell": {"B": 66, "C": 34}, "density_g_per_cm3": 2.868, "mean_coordination": 5.28, "mean_bond_length_angstrom": 1.678, "formation_energy_ev_per_atom": 0.354, "pressure_gpa": 19.35, "hse06_gap_between_levels_at_gamma_ev": 0.76, "failures": ["It gave no elastic constants. The learned potential, which proposes the ions' moves, kept sliding into other minima.", "It gave no response to a field. Its ε∞ was very uneven or far too large, as a level in the gap can make it, and is left out."], "structure_from_the_learned_potential": {"cubic_cell_side_angstrom": 8.66, "positions_angstrom": {"B": [[3.411, 5.962, 0.389], [7.996, 3.492, 2.222], [3.401, 8.417, 2.223], [1.747, 6.757, 3.108], [5.494, 0.719, 3.867], [3.982, 5.977, 5.749], [0.818, 7.261, 5.56], [8.532, 7.611, 7.726], [7.815, 4.551, 5.546], [1.326, 1.511, 6.516], [6.395, 2.164, 3.943], [1.581, 1.966, 2.82], [4.025, 1.293, 4.599], [8.069, 6.823, 0.551], [2.756, 4.96, 5.217], [5.285, 4.135, 7.169], [5.311, 3.401, 4.479], [6.279, 6.52, 0.406], [7.157, 5.664, 3.801], [5.568, 4.803, 3.567], [4.034, 3.5, 8.068], [2.47, 3.413, 0.587], [1.73, 8.12, 4.382], [6.135, 4.812, 5.199], [4.761, 2.497, 0.614], [7.836, 4.585, 7.306], [3.116, 3.463, 2.212], [3.257, 8.523, 5.125], [4.951, 8.658, 5.355], [7.952, 1.301, 8.339], [4.19, 1.184, 2.806], [1.948, 5.951, 6.48], [5.6, 3.913, 0.164], [8.044, 2.122, 1.313], [0.318, 5.012, 8.527], [4.292, 7.111, 3.167], [7.216, 7.372, 6.64], [7.355, 0.311, 6.421], [0.878, 3.523, 6.885], [7.502, 6.195, 7.765], [5.436, 0.777, 8.373], [7.229, 8.094, 1.377], [5.043, 8.401, 2.357], [7.331, 0.827, 3.599], [7.889, 7.676, 5.17], [1.931, 7.654, 1.675], [0.208, 5.069, 4.217], [0.881, 0.16, 1.228], [2.807, 0.642, 3.624], [5.016, 7.667, 8.251], [8.318, 5.076, 2.513], [8.038, 3.247, 8.583], [2.813, 1.185, 8.613], [5.637, 7.709, 4.011], [3.239, 5.991, 3.993], [0.02, 3.353, 4.735], [0.531, 1.582, 4.864], [6.637, 4.685, 2.273], [2.698, 4.875, 1.345], [1.551, 5.98, 4.657], [2.038, 8.598, 6.298], [5.736, 8.553, 6.83], [5.699, 3.157, 2.761], [6.843, 3.115, 5.337], [0.685, 8.198, 2.88], [4.504, 2.619, 6.636]], "C": [[6.26, 2.595, 6.738], [2.813, 4.6, 8.329], [1.258, 0.809, 3.747], [4.297, 5.396, 1.574], [3.977, 2.739, 5.137], [4.223, 7.279, 4.822], [0.575, 3.849, 3.266], [1.361, 2.811, 5.548], [5.293, 5.502, 6.44], [1.561, 4.803, 7.517], [1.734, 6.088, 1.663], [5.708, 5.183, 1.058], [2.586, 3.422, 4.825], [5.748, 8.283, 0.945], [4.379, 2.543, 2.094], [2.07, 3.359, 3.33], [7.991, 0.695, 5.137], [4.089, 1.752, 7.972], [6.608, 1.27, 7.426], [5.969, 6.597, 7.281], [2.665, 7.302, 7.16], [1.225, 7.422, 7.025], [3.462, 7.374, 8.389], [1.635, 2.174, 0.262], [7.133, 2.215, 2.567], [4.366, 5.604, 2.983], [8.375, 8.452, 0.337], [6.711, 3.614, 7.772], [7.729, 8.111, 2.857], [2.844, 8.441, 0.674], [7.092, 7.195, 3.911], [0.939, 1.667, 1.473], [0.327, 5.761, 1.264], [0.598, 2.159, 7.774]]}}, "structure_relaxed_by_dft": {"cubic_cell_side_angstrom": 8.66, "positions_angstrom": {"B": [[3.336, 6.004, 0.445], [8.064, 3.459, 2.235], [3.357, 8.37, 2.246], [1.951, 6.854, 3.064], [5.47, 0.722, 3.857], [3.99, 5.99, 5.775], [0.827, 7.263, 5.579], [8.576, 7.567, 7.752], [7.806, 4.583, 5.547], [1.344, 1.557, 6.588], [6.418, 2.189, 3.91], [1.561, 1.979, 2.811], [4.035, 1.289, 4.624], [8.083, 6.804, 0.564], [2.764, 4.963, 5.205], [5.294, 4.225, 7.225], [5.303, 3.389, 4.495], [6.294, 6.511, 0.41], [7.161, 5.634, 3.855], [5.584, 4.797, 3.558], [4.062, 3.544, 8.029], [2.384, 3.422, 0.573], [1.702, 8.129, 4.393], [6.131, 4.819, 5.194], [4.794, 2.452, 0.607], [7.815, 4.598, 7.309], [3.078, 3.43, 2.201], [3.246, 8.505, 5.141], [4.956, 8.646, 5.364], [7.927, 1.289, 8.386], [4.139, 1.173, 2.83], [2.037, 5.959, 6.461], [5.582, 3.884, 0.166], [8.011, 2.133, 1.256], [0.322, 5.03, 8.492], [4.282, 7.097, 3.204], [7.317, 7.344, 6.604], [7.338, 0.331, 6.37], [0.813, 3.564, 6.897], [7.511, 6.188, 7.76], [5.466, 0.769, 8.409], [7.213, 8.045, 1.356], [5.025, 8.366, 2.375], [7.291, 0.813, 3.575], [7.927, 7.709, 5.108], [1.89, 7.642, 1.602], [0.214, 5.106, 4.218], [0.851, 0.178, 1.214], [2.791, 0.625, 3.653], [5.012, 7.666, 8.254], [8.338, 5.06, 2.516], [8.035, 3.227, 8.514], [2.825, 1.198, 8.608], [5.635, 7.716, 4.02], [3.202, 5.928, 3.944], [0.03, 3.398, 4.773], [0.57, 1.528, 4.899], [6.637, 4.649, 2.261], [2.744, 4.816, 1.364], [1.564, 6.003, 4.637], [2.028, 8.637, 6.324], [5.709, 8.493, 6.853], [5.616, 3.165, 2.77], [6.852, 3.111, 5.349], [0.671, 8.195, 2.875], [4.53, 2.647, 6.637]], "C": [[6.268, 2.55, 6.729], [2.819, 4.574, 8.339], [1.251, 0.815, 3.736], [4.277, 5.367, 1.581], [3.974, 2.743, 5.148], [4.207, 7.274, 4.821], [0.574, 3.81, 3.309], [1.362, 2.812, 5.568], [5.301, 5.554, 6.455], [1.582, 4.815, 7.497], [1.788, 6.074, 1.616], [5.707, 5.174, 1.06], [2.584, 3.405, 4.839], [5.737, 8.32, 0.96], [4.324, 2.506, 2.07], [2.077, 3.36, 3.358], [7.965, 0.693, 5.08], [4.078, 1.785, 7.957], [6.625, 1.231, 7.403], [5.97, 6.673, 7.295], [2.712, 7.314, 7.146], [1.261, 7.429, 7.04], [3.465, 7.386, 8.404], [1.616, 2.173, 0.252], [7.086, 2.322, 2.536], [4.369, 5.59, 3.002], [8.365, 8.452, 0.323], [6.703, 3.59, 7.75], [7.723, 8.118, 2.835], [2.846, 8.464, 0.66], [7.074, 7.184, 3.915], [0.919, 1.671, 1.475], [0.357, 5.736, 1.267], [0.565, 2.176, 7.786]]}}, "run_times": ["melt and quenches on learned NEPs in LAMMPS, and an anneal on PET-MAD-S 1.6, 6 runs (100 atoms): 3,199 to 5,003 s each on 4 vCPUs (AMD EPYC, Intel Xeon).", "r²SCAN+rVV10 relaxation in VASP, 6 runs (100 atoms): 205 to 991 s each on 16 vCPUs (AMD EPYC, Intel Xeon).", "r²SCAN response to a field in VASP, 3 runs (100 atoms): 865 to 2,111 s each on 16 vCPUs (AMD EPYC).", "r²SCAN+rVV10 force constants in VASP, 3 runs (100 atoms): 603 to 702 s each on 16 vCPUs (AMD EPYC, Intel Xeon).", "r²SCAN+rVV10 elastic constants in VASP, with no result, 2 runs: 227 to 391 s each on 16 vCPUs (AMD EPYC, Intel Xeon).", "HSE06 levels in VASP, 4 runs (100 atoms): 37 to 80 s each on 16 vCPUs (AMD EPYC, Intel Xeon).", "r²SCAN optical spectrum in VASP, 4 runs (100 atoms): 147 to 172 s each on 16 vCPUs (AMD EPYC).", "r²SCAN response to a field in VASP, with no result: 2,535 s on 16 vCPUs (AMD EPYC).", "r²SCAN+rVV10 elastic constants in VASP, 4 runs (100 atoms): 233 to 1,459 s each on 16 vCPUs (AMD EPYC, Intel Xeon)."]}